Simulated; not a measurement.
{"formula": "CaRuO3", "space_group": "P6_322", "property": "altermagnetism and spin splitting", "method": {"name": "r²SCAN", "program": "dft", "known_error": "Its classing of a given order agreed with a second analysis for all 137 antiferromagnets in our tests, so it is as sure as the calculated order and structure."}, "notes": ["These values belong to the calculated collinear order, which may well not be the real one, and another order would have others.", "The remaining notes are on the crystal's structure and ground state.", "Without a U, r²SCAN can turn an insulating oxide or halide with moments into a metal.", "r²SCAN can give a metal moments that are too large, or that the real one lacks, and can choose the wrong order."], "caution": "The crystal's structure or ground state is in some doubt; see the notes after the results.", "structure": {"cell": {"a": 5.505, "c": 5.085}, "sites": [["Ca", "2c", "1/3", "2/3", 0.25], ["Ru", "2b", 0, 0, 0.25], ["O", "6g", 0.7191, 0, 0]], "relaxed_in": "r²SCAN", "starting_structure": "a calculated one from the Open Quantum Materials Database"}, "values": {"is_altermagnet": false}, "ground_state": {"method": "r²SCAN", "program": "dft", "energy_above_hull_meV_per_atom": 66, "magnetic_order": "antiferromagnetic", "kind_of_order_is_decided_in_this_method": false}, "notes_on_the_results": {"notes": ["In the calculated order, spins are parallel out to 5.09 Å, and opposed in 2/3 of the Ru–Ru pairs at 5.50 Å and in 2/3 at 6.06 Å. The real crystal's pattern can be another.", "It isn't an altermagnet, since a translation takes one spin's atoms to the other's, which makes the two spins' bands the same at every k-point. Of the orders that were searched, the best altermagnet lies 86 meV per Ru higher. That compares the best order of each sort on the structure and k-points of the search's rougher runs, and so leaves out what each gains by relaxing.", "The remaining notes are on the crystal's structure and ground state.", "The crystal lies 66 meV per atom above another structure of this formula, a measured one (COD 1533864) in space group Pnma.", "The magnetic order is undecided, since the lowest states are too close to rank with confidence.", "The ground state leaves out spin–orbit coupling, which is strong on Ru, and can change or remove the moments, and with them the order and any gap."]}}